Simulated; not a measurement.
{"material": "amorphous Al₆₂Si₂₉Hf₉ oxide", "family": "amorphous high-κ oxides", "design": {"base": "Al", "second": "Hf", "second_percent": 9, "third": "Si", "third_percent": 29, "fourth": null, "fourth_percent": 0, "nitrogen": 0}, "nominal_atomic_percent": {"Al": 23.05, "Hf": 3.35, "O": 62.83, "Si": 10.78}, "method": "One cell of this glass, which learned potentials quenched from the melt and DFT then relaxed. One cell's values scatter about the glass's. Springs kept the hot anions from pairing. So fast a quench leaves more disorder than a real glass has, and the composition may really crystallise or unmix. VASP then calculated the cells in r²SCAN+rVV10 at one k-point, without spin. A cell counts as relaxed if no force is over 0.15 eV/Å. A learned potential proposes how the ions follow a strain or a field, and directions in which it slides are pinned. That can leave one cell's modulus a fifth too high. The moduli are Voigt's averages, an upper bound. Neighbours are counted within 1.32 times the cation's usual distance to its three nearest anions, and their means are over the cations. The mean bond length averages each kind of bond's median. The formation energy is from the elements' crystals and molecules, whose runs had their own cutoff and k-meshes, with no correction. The electrons' responses are plain r²SCAN's. The spectrum is of independent electrons on a finer mesh, with the empty bands raised by HSE06's shift. Tauc's line is fitted where α is 30,000 to 200,000 per cm, and no gap is given where it ends well below the cells' lowest transitions. The index is at 633 nm, from ε∞ in a finite field, with that spectrum's dispersion.", "check_against_measurements": {"summary": "Against measurements on dense films and bulk glasses of oxides and oxynitrides, this method's mean error, and its root-mean-square error in a change, were: density 1% low and 5% (45 cases); Young's modulus 18% low and 21% (29 cases); index 1% high and 3% (34 cases); dielectric constant κ 3% low and 37% (76 cases); Tauc gap 13% low and 23% (31 cases, and 1 with no value). Over amorphous materials of all sorts, they were 1% high and 2% for 50 bond lengths, and 1% high and 13% for 53 coordination numbers. No formation energy or thermal conductivity was compared.", "properties": {"density": {"bar": "met", "least_change_taken_as_resolved": "12%"}, "Young's modulus": {"bar": "missed, with an error in a change of 21% (23% among films), against a bar of 11% and 64% for predicting no change", "least_change_taken_as_resolved": "26%"}, "refractive index": {"bar": "missed, with an error in a change of 4.1% among films, against a bar of 3.5% and 19% for predicting no change", "least_change_taken_as_resolved": "7%"}, "dielectric constant κ": {"bar": "missed, with an error in a change of 37% (45% among films), against a bar of 15% and 90% for predicting no change", "least_change_taken_as_resolved": "57%"}, "Tauc gap": {"bar": "missed, with an error in a change of 23%, against a bar of 9% and 39% for predicting no change", "least_change_taken_as_resolved": "26%"}, "mean bond length": {"bar": "missed, with an error in a change of 2.7% among films, against a bar of 2% and 22% for predicting no change", "least_change_taken_as_resolved": "4%"}, "mean coordination number": {"bar": "missed, with an error in a change of 13% (15% among films), against a bar of 10% and 69% for predicting no change", "least_change_taken_as_resolved": "17%"}}}, "atoms_in_the_cell": {"Al": 24, "Hf": 3, "O": 64, "Si": 11}, "density_g_per_cm3": 3.46, "youngs_modulus_gpa": 130.216, "mean_coordination": 4.632, "mean_bond_length_angstrom": 1.81, "formation_energy_ev_per_atom": -3.149, "bulk_modulus_gpa": 97.959, "shear_modulus_gpa": 50.927, "failures": [], "structure_from_the_learned_potential": {"cubic_cell_side_angstrom": 10.648, "positions_angstrom": {"Al": [[10.272, 3.622, 8.252], [6.998, 8.335, 10.245], [2.41, 2.911, 4.113], [1.319, 0.17, 5.162], [7.68, 1.196, 4.109], [2.465, 6.847, 3.811], [6.032, 6.065, 6.232], [5.935, 2.007, 1.508], [5.0, 4.891, 3.302], [4.147, 4.245, 6.236], [2.191, 9.734, 8.041], [7.017, 8.81, 7.283], [3.636, 7.869, 9.431], [3.222, 0.38, 0.014], [0.496, 6.148, 8.864], [3.23, 7.294, 6.286], [0.572, 8.016, 6.072], [2.749, 4.618, 9.163], [3.467, 2.988, 1.321], [7.707, 5.992, 4.049], [8.533, 2.241, 10.072], [5.171, 8.758, 4.746], [8.773, 6.761, 7.491], [4.547, 8.855, 1.477]], "Hf": [[2.338, 6.194, 1.086], [7.289, 9.478, 2.257], [7.61, 3.717, 6.906]], "O": [[5.879, 6.009, 4.45], [8.818, 2.525, 4.077], [6.719, 5.481, 7.996], [0.685, 9.987, 8.926], [1.898, 7.926, 2.464], [8.626, 5.553, 0.641], [10.369, 3.987, 1.898], [3.137, 10.007, 1.536], [7.32, 2.261, 0.57], [1.701, 6.758, 5.502], [0.382, 5.871, 0.085], [4.997, 3.421, 2.204], [6.877, 7.346, 1.083], [2.602, 0.756, 7.818], [7.952, 7.787, 3.666], [5.435, 8.856, 3.003], [2.817, 4.324, 0.318], [7.918, 5.85, 5.994], [3.625, 7.969, 4.714], [9.824, 3.497, 10.121], [1.481, 9.516, 6.326], [5.931, 9.53, 0.546], [3.372, 9.651, 9.578], [6.905, 5.147, 2.571], [10.57, 1.13, 5.438], [0.491, 9.651, 1.118], [10.309, 8.501, 4.668], [7.096, 1.681, 5.772], [4.381, 1.622, 0.561], [4.822, 1.714, 6.932], [4.221, 5.938, 6.61], [2.945, 3.363, 7.142], [6.577, 10.427, 7.603], [4.428, 4.652, 8.836], [3.074, 8.191, 7.729], [1.308, 5.625, 2.993], [7.741, 7.931, 8.649], [3.697, 5.975, 2.681], [2.58, 1.54, 5.317], [8.976, 0.028, 2.226], [6.154, 5.102, 10.644], [0.128, 1.95, 8.316], [10.591, 7.335, 7.593], [5.898, 7.932, 6.229], [7.981, 2.697, 8.477], [9.732, 0.803, 10.371], [7.967, 10.094, 4.413], [0.618, 3.519, 4.379], [1.156, 4.545, 8.453], [5.866, 4.089, 6.101], [9.449, 5.329, 8.344], [6.532, 0.861, 2.766], [5.26, 10.394, 5.312], [5.336, 7.25, 9.284], [2.352, 2.492, 2.494], [1.769, 1.302, 10.39], [3.739, 7.566, 0.596], [9.634, 3.454, 6.439], [8.485, 9.155, 0.391], [1.496, 10.34, 3.54], [8.473, 8.385, 6.356], [9.388, 5.431, 3.888], [3.691, 4.057, 4.536], [2.358, 6.48, 9.483]], "Si": [[3.213, 1.803, 6.852], [7.122, 5.75, 1.106], [9.958, 4.706, 0.528], [5.952, 0.683, 6.416], [8.744, 8.718, 4.778], [9.643, 10.219, 0.85], [1.689, 9.526, 2.222], [0.56, 0.869, 9.392], [10.039, 2.576, 5.114], [5.643, 5.617, 9.203], [0.011, 4.716, 3.307]]}}, "structure_relaxed_by_dft": {"cubic_cell_side_angstrom": 10.649, "positions_angstrom": {"Al": [[10.297, 3.506, 8.256], [6.921, 8.383, 10.247], [2.436, 2.921, 4.162], [1.237, 0.17, 5.184], [7.807, 1.149, 3.864], [2.422, 6.796, 3.816], [6.037, 6.129, 6.242], [5.928, 1.982, 1.45], [5.002, 4.818, 3.343], [4.395, 4.021, 6.363], [2.259, 9.694, 8.04], [6.946, 8.985, 7.239], [3.585, 7.809, 9.457], [3.249, 0.318, 0.025], [0.493, 6.152, 8.874], [3.233, 7.144, 6.304], [0.592, 8.025, 6.102], [2.746, 4.504, 9.037], [3.468, 2.957, 1.303], [7.715, 5.975, 4.06], [8.589, 2.247, 10.087], [5.063, 8.775, 4.743], [8.755, 6.976, 7.526], [4.493, 8.797, 1.497]], "Hf": [[2.334, 6.091, 1.082], [7.243, 9.422, 2.268], [7.864, 4.142, 7.141]], "O": [[5.917, 5.92, 4.478], [8.894, 2.534, 3.96], [6.738, 5.709, 8.081], [0.741, 9.961, 8.914], [1.89, 7.903, 2.485], [8.61, 5.489, 0.578], [10.349, 3.964, 1.913], [3.116, 9.974, 1.557], [7.302, 2.293, 0.494], [1.662, 6.716, 5.532], [0.367, 5.874, 0.096], [5.013, 3.393, 2.177], [6.954, 7.369, 1.083], [2.897, 0.658, 7.88], [7.98, 7.742, 3.662], [5.409, 8.768, 3.007], [2.798, 4.245, 0.247], [7.955, 6.059, 6.03], [3.607, 7.844, 4.727], [9.922, 3.471, 10.132], [1.492, 9.537, 6.351], [5.847, 9.504, 0.559], [3.333, 9.561, 9.626], [6.935, 5.143, 2.575], [10.445, 1.069, 5.436], [0.443, 9.656, 1.18], [10.302, 8.504, 4.71], [6.979, 1.607, 5.364], [4.38, 1.591, 0.533], [4.756, 1.981, 6.579], [4.265, 5.808, 6.582], [2.991, 3.376, 7.378], [6.41, 10.599, 7.397], [4.454, 4.726, 8.858], [3.081, 8.113, 7.717], [1.262, 5.611, 2.989], [7.69, 8.139, 8.644], [3.657, 5.856, 2.717], [2.39, 1.612, 5.437], [8.954, 0.131, 2.289], [6.122, 5.151, 0.038], [0.313, 1.898, 8.292], [10.578, 7.376, 7.638], [5.868, 7.994, 6.204], [8.27, 2.751, 8.449], [9.765, 0.809, 10.379], [7.898, 10.034, 4.327], [0.64, 3.491, 4.389], [1.082, 4.557, 8.43], [6.132, 4.144, 6.271], [9.332, 5.365, 8.285], [6.518, 0.781, 2.628], [4.951, 10.422, 5.229], [5.329, 7.336, 9.364], [2.387, 2.529, 2.534], [1.793, 1.241, 10.441], [3.706, 7.485, 0.63], [9.706, 3.477, 6.42], [8.43, 9.254, 0.442], [1.505, 10.339, 3.574], [8.448, 8.535, 6.383], [9.376, 5.37, 3.952], [3.818, 3.924, 4.65], [2.335, 6.433, 9.476]], "Si": [[3.156, 1.826, 6.899], [7.141, 5.76, 1.122], [9.972, 4.686, 0.539], [5.835, 0.792, 6.119], [8.726, 8.713, 4.776], [9.617, 10.281, 0.921], [1.67, 9.504, 2.256], [0.602, 0.822, 9.426], [10.014, 2.556, 5.097], [5.629, 5.709, 9.261], [10.642, 4.67, 3.336]]}}, "run_times": ["melt and quench on the learned potential PET-MAD-S 1.6 (with VASP's single points, to correct its pressure), 6 runs (97 to 102 atoms): 6,472 to 7,881 s each on 4 vCPUs (AMD EPYC).", "r²SCAN+rVV10 relaxation in VASP, 6 runs (97 to 102 atoms): 178 to 663 s each on 16 vCPUs (AMD EPYC, Intel Xeon).", "r²SCAN response to a field in VASP, 4 runs (100 to 102 atoms): 540 to 1,132 s each on 16 vCPUs (AMD EPYC, Intel Xeon).", "r²SCAN+rVV10 force constants in VASP, 4 runs (100 to 102 atoms): 411 to 706 s each on 16 vCPUs (AMD EPYC, Intel Xeon).", "r²SCAN+rVV10 elastic constants in VASP, 6 runs (97 to 102 atoms): 766 to 1,326 s each on 16 vCPUs (AMD EPYC, Intel Xeon).", "HSE06 levels in VASP, 4 runs (100 to 102 atoms): 146 to 168 s each on 16 vCPUs (AMD EPYC).", "r²SCAN optical spectrum in VASP, 4 runs (100 to 102 atoms): 428 to 563 s each on 16 vCPUs (AMD EPYC, Intel Xeon)."]}